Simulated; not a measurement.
{"reaction": "[Bi(C₂H₆O₇P₂)(H₂O)₆]⁺ ⇌ [Bi(C₂H₅O₇P₂)(H₂O)₄] + 2 H₂O + H⁺", "what": "Loss of a proton from Bi(III) with 1 × 1-hydroxyethane-1,1-diphosphonate, at a net charge of +1", "ligand": {"name": "1-hydroxyethane-1,1-diphosphonate", "as_a_neutral_molecule": "C₂H₈O₇P₂", "SMILES_without_its_movable_protons,_and_with_its_donors_numbered": "[O-:1]P([O-:2])(=[O:3])C(C)([O-:7])P([O-:4])([O-:5])=[O:6]"}, "about": "An equilibrium in water at 25 °C and infinite dilution, of the sort that decides what wet etches, cleans and polishes dissolve and keep in solution. A complex here has one central atom, and is given in its lowest form found, with whatever number of bound waters that has. Ions and ligands are crossed to fill series, so many of these species would really precipitate, polymerise or react further, or form too slowly to be seen, and none of that is considered.", "series": ["Loss of a proton from M(III) with 1 × 1-hydroxyethane-1,1-diphosphonate, at a net charge of +1", "Loss of a proton from Bi(III) with 1 × L, at a net charge of +1", "Loss of a proton from Bi(III) with n × 1-hydroxyethane-1,1-diphosphonate, at a net charge of +3 − 2n", "Loss of a proton from Bi(III) with 1 × 1-hydroxyethane-1,1-diphosphonate, at a net charge of q"], "method": {"solvent": "There are two models of the water, both inside a continuum. The fuller one gives each solute 12 explicit outer waters, beyond any that are bound to its centre. The other has no outer waters. The continuum has no hydrogen bonds, and hydrates small or highly charged ions too weakly, so without outer waters a reaction that neutralises charge is often too favourable by many powers of ten.", "structures": "The learned potential OrbMol-v2, with a cheap continuum and corrections from DFT, searched the number of bound waters, the donors, the protons' places, the shape and the conformation. The lowest forms were then relaxed in B3LYP-D4 by PySCF, in C-PCM water with SMD's radii, with def2-SVP on H to F, def2-TZVP on heavier atoms (less the main groups' f functions), and diffuse functions on N, chalcogens and halogens. They were ranked by their free energy in ωB97M-V, the main method, less 8 kJ/mol for each bound water, which is our estimate of its gain from outer waters. The lowest was given outer waters, as were any close second and any likely form with one or two more bound waters, which may last only among outer ones. The lowest of those was then taken, by that method and the potential's vibrations, or by DFT's own where those were in doubt. It's used in every method. The model with no outer waters uses the form from which that cluster was begun, which needn't be its own lowest. Except under its clusters, a species is described below as it is with no outer waters.", "outer_waters": "The learned potential searched about 250 arrangements of the outer waters on that form, and B3LYP-D4 relaxed the whole of the likeliest cluster in which the solute keeps its protons and ligands. Its vibrations are from one-sided differences of DFT's forces, less the potential's estimate of their anharmonic error. A solute X has the chemical potential of X(H₂O)₁₂, less that of (H₂O)₁₂ at a twelfth of the liquid's concentration. One minimum so stands for the liquid's many arrangements. Bound waters may come off as it relaxes, which leaves more than 12 outer ones, and those further ones are subtracted at water's own chemical potential. The solute's conformation isn't searched again among the waters, so it may keep an inner hydrogen bond that they would really open. A free ligand, or an ion with only water's ligands, usually has the mean of two or three independent searches. Any CCSD(T) value with outer waters is ωB97M-V's, plus what CCSD(T) changes in the reaction without them, in which each proton is for this counted as H₃O⁺ less H₂O. There is none if a species has another form among the waters.", "free_energies": "All methods share the terms for nuclear motion: a rigid rotor with B3LYP-D4's unscaled harmonic vibrations, from differences of its forces, with Grimme's free-rotor entropy for modes under about 100 cm⁻¹. Small imaginary wavenumbers, which waters' nearly free turns often give, count as real. The terms include the spin's multiplicity and the symmetry number, which for a complex and its clusters is that of its donors on the nearest ideal polyhedron, halved if it's chiral and its ligand isn't. A linear complex has the whole molecule's, if that is larger. Other forms, conformers and orbital degeneracy aren't counted. Solutes are at 1 mol/L, and water is the pure liquid.", "energies": "Final energies are single points by PySCF, in the def2-TZVPD basis with density fitting, in SMD's continuum of water at 25 °C, with SMD18's radii for Br and I and at least 2 Å for each metal. Elements past Kr have def2's scalar-relativistic core potentials, and there is no other relativity, no spin–orbit coupling and no counterpoise correction. The second continuum is C-PCM, with 1.2 times the van der Waals radii (1.32 Å for H, and at least 2.4 Å for metals) and no surface tensions. The values in a vacuum are on the same structures. There most ions with two or more negative charges don't bind their last electrons, which only the basis holds in.", "water": "With outer waters, a water molecule's chemical potential is the step from (H₂O)₁₂ to (H₂O)₁₃, by the means of about 16 searches of each. Without them, it's that of one molecule in the continuum, at 55.34 mol/L.", "protons": "With outer waters, the proton's chemical potential is calculated, as the step from (H₂O)₁₂ to H⁺(H₂O)₁₂. Without them it isn't calculated: its hydration free energy is −1112.5 kJ/mol, which Tissandier and colleagues derived from measurements (as given by Kelly, Cramer and Truhlar, J. Phys. Chem. B 111, 408).", "properties": "Charges, spins and Wiberg's bond orders are of ωB97M-V's orbitals in SMD, in intrinsic atomic orbitals that are built on the free atoms' Hartree–Fock orbitals. The frontier levels are that calculation's too, where the lowest empty one is often a diffuse state, and the dipole is about the centre of mass.", "tests": "Of 464 species that were searched again with twice the starts, 13 came out over 14 kJ/mol lower with outer waters, which is 2.5 powers of ten in a constant, and 13 as much higher. The largest fall was 25 kJ/mol. Of 925 searches of outer waters on ions that had several, 1 ended over 25 kJ/mol above their middle one, or the lower of two. Such a stray is left out, but wouldn't be noticed in a complex with a ligand, which nearly always has only one. In 189 reactions with no outer waters, ωB97M-V/def2-QZVPPD was 2.9 kJ/mol from the main method on average (4.2% of their free energies' mean size). In 189 reactions with no outer waters, ωB97M-V by Psi4 was 0.9 kJ/mol from the main method on average (1.3% of their free energies' mean size).", "runs": "The runs below include those on rival forms, whose warnings needn't apply to the forms that are used."}, "results": [{"model": "with 12 outer waters", "equation": "[Bi(C₂H₆O₇P₂)(H₂O)₆]⁺ ⇌ [Bi(C₂H₅O₇P₂)(H₂O)₄] + 2 H₂O + H⁺", "known_error": "Against 183 pKa values of complexes and oxoacids that were measured, or follow from measured constants, ωB97M-V's values with 12 outer waters were 1.6 powers of ten off on average (26% of their mean size), with a mean error of −0.3. The other methods' average misses were: PBE0-D3(BJ) 2.2, r²SCAN-D4 2.6, CCSD(T) 2.1 (on 81). Between like-charged cases that differ only in the ion or the ligand, the 1548 changes were off by 55% of their measured mean size, and 90% of the 1221 of a power of ten or more had the right sign. Within one oxidation state, the 563 changes were off by 80% of their measured mean size, and 85% of the 362 of a power of ten or more had the right sign. The check of ωB97M-V, whose marks were 2 powers of ten, 50% and 85%, was missed. For the 50 with this case's charges, the mean error was −0.1, with a standard deviation of 2.5. For the 4 with this ion, the mean error was +0.4. For the 4 with this ligand, the mean error was +0.4.", "scatter": "Independent searches of one solute's outer waters scatter by about 6 kJ/mol, which here is a standard deviation of about 1.4 in the value.", "pKa": {"ωB97M-V": 2.3, "PBE0-D3(BJ)": -1.8, "r²SCAN-D4": -0.4}, "agreement": "The 3 methods differ in sign, and span 4.1, or 178% of ωB97M-V's value. They share the structures and the model of the water, whose errors aren't in that spread."}, {"model": "with no outer waters", "equation": "[Bi(C₂H₆O₇P₂)(H₂O)₆]⁺ ⇌ [Bi(C₂H₅O₇P₂)(H₂O)₄] + 2 H₂O + H⁺", "known_error": "Against 184 pKa values of complexes and oxoacids that were measured, or follow from measured constants, ωB97M-V's values with no outer waters were 3.7 powers of ten off on average (61% of their mean size), with a mean error of −1.6. The other methods' average misses were: PBE0-D3(BJ) 3.7, r²SCAN-D4 3.6, LC-ωPBE-D3(BJ) 3.8, CCSD(T) 4.3 (on 98). Between like-charged cases that differ only in the ion or the ligand, the 1583 changes were off by 91% of their measured mean size, and 87% of the 1256 of a power of ten or more had the right sign. Within one oxidation state, the 564 changes were off by 118% of their measured mean size, and 85% of the 363 of a power of ten or more had the right sign. The check of ωB97M-V, whose marks were 2 powers of ten, 50% and 85%, was missed. For the 50 with this case's charges, the mean error was −2.6, with a standard deviation of 3.1. For the 4 with this ion, the mean error was −2.9. For the 4 with this ligand, the mean error was +0.4.", "pKa": {"ωB97M-V": -2.1, "PBE0-D3(BJ)": 0.4, "r²SCAN-D4": 0.0, "LC-ωPBE-D3(BJ)": -0.2}, "agreement": "The 4 methods differ in sign, and span 2.5, or 119% of ωB97M-V's value. They share the structures and the model of the water, whose errors aren't in that spread.", "in_another_continuum": {"ωB97M-V in C-PCM": -4.8}}], "free_energy's_parts_kJ_per_mol": {"ωB97M-V energy in a vacuum": 991.2, "ωB97M-V SMD solvation": 218.9, "the protons' cited hydration": -1112.5, "B3LYP-D4 nuclear motion, with spin and symmetry": -109.3, "total with no outer waters": -11.8, "ωB97M-V change to the model with outer waters": 25.2, "total with 12 outer waters": 13.4}, "species": [{"species": "[Bi(C₂H₆O₇P₂)(H₂O)₆]⁺", "spin": "singlet", "coordination_number": 8, "shape": "dodecahedral", "bonds_to_the_centre": [{"donor": "phosphoryl O of C₂H₆O₇P₂", "B3LYP-D4_lengths_Å": [2.311, 2.328], "ωB97M-V_bond_orders": [0.36, 0.36]}, {"donor": "H₂O", "B3LYP-D4_lengths_Å": [2.507, 2.553, 2.599, 2.615, 2.616, 2.636], "ωB97M-V_bond_orders": [0.24, 0.22, 0.18, 0.18, 0.18, 0.17]}], "ωB97M-V_charges_e": {"Bi": 1.81, "C₂H₆O₇P₂": -1.38, "H₂O, on average": 0.1}, "the_ligands'_movable_protons_are_on": {"phosphoryl O": 2, "alcohol O": 1}, "most_positive_proton": {"on": "O", "ωB97M-V_charge_e": 0.437, "B3LYP-D4_bond_length_Å": 0.974}, "ωB97M-V_levels_eV": {"highest filled": -10.071, "lowest empty": 0.511}, "ωB97M-V_dipole_D": 28.95, "ωB97M-V_SMD_solvation_energy_kJ_per_mol": -537.1, "B3LYP-D4_zero_point_energy_kJ_per_mol": 663.3, "symmetry_number": 1.0, "searched": {"relaxations by the learned potential": 308, "constitutions ranked by DFT": 32, "forms that DFT began to relax": 9}, "other_forms": [{"form": "[Bi(C₂H₆O₇P₂)(H₂O)₅]⁺", "spin": "singlet", "shape": "pentagonal bipyramidal", "donors": {"phosphoryl O of C₂H₆O₇P₂": 2, "H₂O": 5}, "the_ligands'_movable_protons_are_on": {"phosphoryl O": 2, "alcohol O": 1}, "free_energy_above_it_with_no_outer_waters_kJ_per_mol": {"ωB97M-V": -8.6, "PBE0-D3(BJ)": -11.7, "r²SCAN-D4": -6.8, "LC-ωPBE-D3(BJ)": -12.4}}, {"form": "[Bi(C₂H₆O₇P₂)(H₂O)₄]⁺", "spin": "singlet", "shape": "octahedral", "donors": {"phosphoryl O of C₂H₆O₇P₂": 2, "H₂O": 4}, "the_ligands'_movable_protons_are_on": {"phosphoryl O": 2, "alcohol O": 1}, "free_energy_above_it_with_no_outer_waters_kJ_per_mol": {"ωB97M-V": -1.6, "PBE0-D3(BJ)": -8.6, "r²SCAN-D4": 0.0, "LC-ωPBE-D3(BJ)": -8.2}}], "B3LYP-D4_harmonic_wavenumbers_cm⁻¹": "53i 19 34 42 49 57 74 83 88 94 96 103 115 117 126 133 137 152 165 172 175 184 192 195 207 208 214 221 224 234 249 252 264 278 284 296 303 315 339 350 376 380 392 401 407 414 424 438 440 451 458 461 492 518 534 544 565 604 630 786 834 838 871 876 922 979 985 1009 1034 1079 1102 1134 1176 1212 1295 1386 1437 1445 1564 1564 1570 1586 1595 1618 3044 3130 3151 3356 3370 3739 3746 3746 3748 3749 3750 3751 3791 3791 3825 3827 3829 3831", "B3LYP-D4_atoms_Å": "Bi 0.000 0.000 0.000; O 2.296 -0.118 -0.232; P 3.388 0.063 -1.282; O 4.544 0.968 -0.627; O 4.033 -1.157 -1.833; C 2.709 1.134 -2.640; C 3.731 1.272 -3.769; O 2.448 2.410 -2.025; P 1.115 0.411 -3.251; O 0.043 0.730 -2.211; O 0.750 1.210 -4.590; O 1.292 -1.032 -3.598; H 4.699 1.605 -3.370; H 3.872 0.316 -4.290; H 3.376 2.016 -4.498; O -0.708 -2.014 1.547; O -2.267 -0.828 -1.009; O -1.929 1.477 0.967; O 0.778 2.379 0.136; O 0.422 -2.190 -1.241; O 0.796 0.384 2.444; H 4.222 1.741 -0.131; H 2.289 3.079 -2.712; H 0.451 2.126 -4.456; H -1.131 -1.710 2.367; H -1.377 -2.565 1.108; H -2.306 -0.537 -1.935; H -3.045 -0.430 -0.588; H -2.639 0.928 1.339; H -1.618 2.022 1.708; H 0.047 3.009 0.028; H 1.355 2.498 -0.661; H 0.746 -1.950 -2.146; H -0.426 -2.642 -1.382; H 1.422 1.126 2.465; H 1.298 -0.377 2.780", "forms_compared_with_outer_waters": {"about": "Each is from its own search, and as DFT left it. Their free energies are by ωB97M-V and the learned potential's vibrations, and are unsure by about 10 kJ/mol. ", "forms": [{"form": "[Bi(C₂H₆O₇P₂)(H₂O)₆]⁺", "spin": "singlet", "shape": "square antiprismatic", "donors": {"phosphoryl O of C₂H₆O₇P₂": 2, "H₂O": 6}, "the_ligands'_movable_protons_are_on": {"phosphoryl O": 2, "alcohol O": 1}, "free_energy_kJ_per_mol": 0}, {"form": "[Bi(C₂H₆O₇P₂)(H₂O)₅]⁺", "spin": "singlet", "shape": "pentagonal bipyramidal", "donors": {"phosphoryl O of C₂H₆O₇P₂": 2, "H₂O": 5}, "the_ligands'_movable_protons_are_on": {"phosphoryl O": 2, "alcohol O": 1}, "free_energy_kJ_per_mol": 12}]}, "its_clusters_with_outer_waters": [{"hydrogen_bonds_given_to_the_outer_waters": 12, "hydrogen_bonds_taken_from_them": 7, "ωB97M-V_charge_on_them_e": 0.46, "B3LYP-D4_bonds_to_the_centre_Å": {"phosphoryl O of C₂H₆O₇P₂": [2.318, 2.323], "H₂O": [2.493, 2.531, 2.587, 2.606, 2.638, 2.718]}, "ωB97M-V_chemical_potential_less_that_with_no_outer_waters_kJ_per_mol": -40.9}], "the_first_cluster's_B3LYP-D4_atoms_Å": "Bi 0.000 0.000 0.000; O 2.177 -0.714 -0.378; P 3.306 -0.746 -1.392; O 4.563 -0.024 -0.702; O 3.718 -2.099 -1.878; C 2.851 0.381 -2.808; C 3.795 0.169 -3.996; O 2.874 1.745 -2.357; P 1.095 0.084 -3.293; O 0.189 0.668 -2.211; O 0.882 0.939 -4.608; O 0.891 -1.383 -3.564; H 4.843 0.269 -3.679; H 3.661 -0.832 -4.428; H 3.591 0.920 -4.772; O -1.074 -1.667 1.661; O -2.351 -0.173 -0.811; O -1.182 2.089 1.016; O 1.529 2.149 -0.043; O -0.083 -2.244 -1.168; O 1.370 -0.048 2.347; H 4.301 0.509 0.109; H 3.811 2.051 -2.260; H 0.186 1.659 -4.536; H -0.327 -2.243 1.948; H -1.773 -2.251 1.259; H -2.518 0.262 -1.682; H -2.969 0.227 -0.156; H -2.137 1.861 1.083; H -0.870 2.112 1.953; H 0.994 2.957 -0.028; H 1.971 2.111 -0.933; H 0.290 -2.071 -2.069; H -0.971 -2.641 -1.341; H 2.256 0.324 2.150; H 1.493 -1.021 2.452; O -2.798 0.813 -3.321; H -2.231 1.534 -3.678; H -3.707 1.051 -3.557; O -3.691 0.955 1.291; H -4.563 1.350 1.436; H -3.400 0.558 2.156; O 1.353 -2.802 2.275; H 1.552 -3.436 2.979; H 1.705 -3.197 1.435; O -0.319 1.669 3.585; H 0.383 1.039 3.290; H 0.096 2.265 4.226; O 5.519 2.346 -1.987; H 5.680 3.018 -1.306; H 5.544 1.494 -1.509; O -1.051 2.727 -4.374; H -0.838 3.462 -3.776; H -1.330 3.145 -5.206; O -3.082 -3.139 0.634; H -3.902 -2.646 0.790; H -2.972 -3.153 -0.344; O 2.014 -3.809 -0.202; H 2.725 -3.340 -0.687; H 1.202 -3.373 -0.547; O -1.891 -1.706 -4.136; H -2.225 -0.811 -3.901; H -0.918 -1.639 -4.020; O 3.651 1.323 1.407; H 2.942 1.854 0.969; H 4.202 1.950 1.901; O -2.491 -0.128 3.465; H -1.973 -0.754 2.906; H -1.832 0.566 3.682; O -2.468 -3.306 -2.048; H -2.366 -4.220 -2.354; H -2.345 -2.734 -2.856"}, {"species": "[Bi(C₂H₅O₇P₂)(H₂O)₄]", "spin": "singlet", "coordination_number": 7, "shape": "irregular, and nearest to pentagonal bipyramidal", "bonds_to_the_centre": [{"donor": "alcohol O of C₂H₅O₇P₂", "B3LYP-D4_lengths_Å": [2.193], "ωB97M-V_bond_orders": [0.56]}, {"donor": "phosphoryl O of C₂H₅O₇P₂", "B3LYP-D4_lengths_Å": [2.347, 2.347], "ωB97M-V_bond_orders": [0.35, 0.35]}, {"donor": "H₂O", "B3LYP-D4_lengths_Å": [2.566, 2.626, 2.718, 2.741], "ωB97M-V_bond_orders": [0.2, 0.17, 0.14, 0.14]}], "ωB97M-V_charges_e": {"Bi": 1.76, "C₂H₅O₇P₂": -2.11, "H₂O, on average": 0.09}, "the_ligands'_movable_protons_are_on": {"phosphoryl O": 2}, "most_positive_proton": {"on": "O", "ωB97M-V_charge_e": 0.434, "B3LYP-D4_bond_length_Å": 0.973}, "ωB97M-V_levels_eV": {"highest filled": -9.335, "lowest empty": 0.635}, "ωB97M-V_dipole_D": 23.1, "ωB97M-V_SMD_solvation_energy_kJ_per_mol": -256.6, "B3LYP-D4_zero_point_energy_kJ_per_mol": 502.6, "symmetry_number": 1, "searched": {"relaxations by the learned potential": 308, "constitutions ranked by DFT": 32, "forms that DFT began to relax": 9}, "other_forms": [{"form": "[Bi(C₂H₅O₇P₂)(H₂O)₅]", "spin": "singlet", "shape": "dodecahedral", "donors": {"phosphoryl O of C₂H₅O₇P₂": 3, "H₂O": 5}, "the_ligands'_movable_protons_are_on": {"alcohol O": 1, "phosphoryl O": 1}, "free_energy_above_it_with_no_outer_waters_kJ_per_mol": {"ωB97M-V": 7.8, "PBE0-D3(BJ)": 9.4, "r²SCAN-D4": 5.3, "LC-ωPBE-D3(BJ)": 11.5}}, {"form": "[Bi(C₂H₅O₇P₂)(H₂O)₃]", "spin": "singlet", "shape": "square pyramidal", "donors": {"phosphoryl O of C₂H₅O₇P₂": 2, "H₂O": 3}, "the_ligands'_movable_protons_are_on": {"phosphoryl O": 1, "alcohol O": 1}, "free_energy_above_it_with_no_outer_waters_kJ_per_mol": {"ωB97M-V": 9.7, "PBE0-D3(BJ)": 3.0, "r²SCAN-D4": 8.5, "LC-ωPBE-D3(BJ)": 3.1}}], "B3LYP-D4_harmonic_wavenumbers_cm⁻¹": "32 40 52 54 74 75 82 94 103 128 136 142 152 157 159 164 169 197 206 212 220 224 228 244 257 262 279 304 312 319 344 357 397 405 407 414 421 425 446 480 492 500 532 547 570 630 649 674 785 846 860 927 976 990 1002 1107 1119 1122 1153 1179 1215 1380 1430 1442 1562 1564 1568 1586 3039 3129 3132 3328 3586 3714 3742 3743 3756 3805 3812 3825 3834", "B3LYP-D4_atoms_Å": "Bi 0.000 0.000 0.000; O 1.628 1.678 -0.204; P 1.827 2.556 1.037; O 3.329 2.345 1.564; O 1.605 4.031 0.894; C 0.675 1.830 2.295; C 1.098 2.125 3.730; O 0.616 0.430 2.061; P -1.022 2.456 1.898; O -1.213 1.957 0.452; O -2.058 1.986 2.866; O -0.946 4.053 1.903; H 2.074 1.664 3.936; H 0.358 1.712 4.431; H 1.178 3.209 3.903; O 2.282 -1.120 -0.347; O 0.018 -2.387 1.093; O -0.342 1.119 -2.453; O -2.207 -0.686 1.474; H 3.638 1.423 1.528; H -0.099 4.351 1.478; H 2.876 -0.496 -0.797; H 2.251 -1.907 -0.916; H -0.787 -2.311 1.635; H 0.744 -2.499 1.729; H 0.307 1.837 -2.529; H -0.112 0.503 -3.168; H -2.354 0.093 2.050; H -3.002 -0.739 0.920", "forms_compared_with_outer_waters": {"about": "Each is from its own search, and as DFT left it. Their free energies are by ωB97M-V and the learned potential's vibrations, and are unsure by about 10 kJ/mol. ", "forms": [{"form": "[Bi(C₂H₅O₇P₂)(H₂O)₄]", "spin": "singlet", "shape": "capped trigonal prismatic", "donors": {"phosphoryl O of C₂H₅O₇P₂": 2, "alcohol O of C₂H₅O₇P₂": 1, "H₂O": 4}, "the_ligands'_movable_protons_are_on": {"phosphoryl O": 2}, "free_energy_kJ_per_mol": 0}, {"form": "[Bi(C₂H₅O₇P₂)(H₂O)₅]", "spin": "singlet", "shape": "square antiprismatic", "donors": {"phosphoryl O of C₂H₅O₇P₂": 3, "H₂O": 5}, "the_ligands'_movable_protons_are_on": {"alcohol O": 1, "phosphoryl O": 1}, "free_energy_kJ_per_mol": 3}]}, "its_clusters_with_outer_waters": [{"hydrogen_bonds_given_to_the_outer_waters": 8, "hydrogen_bonds_taken_from_them": 9, "ωB97M-V_charge_on_them_e": 0.0, "B3LYP-D4_bonds_to_the_centre_Å": {"alcohol O of C₂H₅O₇P₂": [2.265], "phosphoryl O of C₂H₅O₇P₂": [2.358, 2.413], "H₂O": [2.519, 2.541, 2.666, 2.697]}, "ωB97M-V_chemical_potential_less_that_with_no_outer_waters_kJ_per_mol": -40.9}], "the_first_cluster's_B3LYP-D4_atoms_Å": "Bi 0.000 0.000 0.000; O 1.993 1.258 0.060; P 2.239 2.178 1.261; O 3.464 1.603 2.079; O 2.467 3.631 0.939; C 0.706 1.978 2.288; C 0.939 2.346 3.750; O 0.280 0.626 2.159; P -0.643 2.968 1.505; O -0.862 2.247 0.168; O -1.868 3.082 2.365; O -0.067 4.434 1.260; H 1.699 1.682 4.185; H 0.007 2.237 4.320; H 1.287 3.385 3.842; O 2.095 -1.568 -0.512; O -0.072 -2.228 1.219; O 0.240 0.855 -2.547; O -2.485 -0.350 0.214; H 3.631 0.619 1.908; H 0.905 4.395 1.036; H 2.433 -1.468 -1.449; H 1.796 -2.487 -0.433; H -0.961 -2.345 1.636; H 0.557 -2.130 1.979; H -0.151 1.765 -2.577; H 1.208 1.031 -2.623; H -2.651 -1.083 0.850; H -2.992 0.419 0.591; O -2.564 -2.137 2.291; H -3.161 -2.782 2.698; H -2.394 -1.419 2.960; O 3.776 -0.951 1.570; H 4.674 -1.290 1.438; H 3.262 -1.186 0.756; O 3.113 6.695 -2.493; H 3.934 6.675 -3.010; H 2.487 7.182 -3.051; O 2.960 1.525 -2.429; H 2.777 1.377 -1.471; H 2.833 2.495 -2.509; O 1.587 -1.459 3.267; H 2.466 -1.425 2.837; H 1.172 -0.603 2.994; O 2.194 4.154 -1.847; H 2.337 4.040 -0.882; H 2.525 5.054 -2.068; O 2.914 -1.240 -3.047; H 3.047 -0.270 -3.045; H 2.048 -1.367 -3.500; O -0.484 3.475 -2.246; H -0.712 3.172 -1.338; H 0.445 3.793 -2.154; O -3.920 1.601 1.413; H -3.217 2.195 1.779; H -4.433 2.157 0.807; O -1.800 -0.038 3.774; H -1.048 0.234 3.185; H -2.435 0.691 3.704; O 0.321 -1.410 -4.094; H -0.178 -2.117 -3.656; H 0.103 -0.593 -3.589; O -1.933 4.396 4.773; H -1.886 3.928 3.906; H -1.103 4.163 5.214"}], "run_times": ["a search by a learned potential (OrbMol-v2, with a cheap continuum), with single points and forces by B3LYP-D4 in C-PCM water in PySCF, 2 runs (38 to 39 atoms): 1,182 to 1,352 s each on 16 vCPUs (Intel Xeon).", "relaxation of the likeliest forms by B3LYP-D4 in C-PCM water, in PySCF, 2 runs (35 to 36 atoms): 1,481 to 2,322 s each on 16 vCPUs (AMD EPYC).", "a search by a learned potential (OrbMol-v2, with a cheap continuum), with single points by B3LYP-D4 in C-PCM water in PySCF (3 atoms): 18 s on 8 vCPUs (AMD EPYC).", "relaxation of the likeliest forms by B3LYP-D4 in C-PCM water, in PySCF (3 atoms): 17 s on 4 vCPUs (AMD EPYC).", "vibrations by B3LYP-D4 in C-PCM water, in PySCF (3 atoms): 5 s on 4 vCPUs (AMD EPYC).", "def2-TZVPD single points in PySCF, in four functionals in SMD water, and in ωB97M-V also in C-PCM and a vacuum (3 atoms): 11 s on 4 vCPUs (AMD EPYC).", "def2-TZVPD single points in PySCF, in four functionals in SMD water, and in ωB97M-V also in C-PCM and a vacuum, 6 runs (26 to 33 atoms): 1,136 to 1,908 s each on 8 vCPUs (AMD EPYC, Intel Xeon).", "def2-TZVPD single points in PySCF, in four functionals in SMD water, and in ωB97M-V also in C-PCM and a vacuum, 2 runs (35 to 36 atoms): 904 to 1,070 s each on 16 vCPUs (AMD EPYC).", "vibrations by B3LYP-D4 in C-PCM water, in PySCF, 6 runs (29 to 36 atoms): 837 to 1,949 s each on 32 vCPUs (AMD EPYC, Intel Xeon).", "a search of outer waters by a learned potential (OrbMol-v2, with a cheap continuum), 4 runs (65 to 72 atoms): 1,907 to 2,022 s each on 32 vCPUs (AMD EPYC).", "relaxation with outer waters by B3LYP-D4 in C-PCM water, in PySCF, 4 runs (65 to 72 atoms): 1,133 to 3,442 s each on 32 vCPUs (AMD EPYC, Intel Xeon).", "def2-TZVPD single points in PySCF, in three functionals in SMD water, 4 runs (65 to 72 atoms): 1,128 to 2,018 s each on 60 vCPUs (Intel Xeon).", "vibrations with outer waters by B3LYP-D4 in C-PCM water, in PySCF, 11 runs (65 to 72 atoms): 2,330 to 4,370 s each on 32 vCPUs (AMD EPYC).", "vibrations by B3LYP-D4 in C-PCM water, in PySCF (26 atoms): 1,160 s on 16 vCPUs (AMD EPYC)."]}